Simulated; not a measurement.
{"formula": "CuScOS", "space_group": "P4/nmm", "property": "lattice thermal conductivity", "of": {"temperature_K": 300}, "method": {"name": "the phonons' Boltzmann equation with three-phonon, four-phonon and isotope scattering, and wave-like tunnelling between branches, on forces from r²SCAN", "program": "The DFT code, phono3py 4.13 and FourPhonon 1.3, with our own scripts for the force constants", "known_error": "In our tests near 300 K, some in PBEsol, crystals that were too anharmonic for this method or had imaginary modes came out at 0.3 to 4 times the measured value."}, "notes": ["The crystal is taken as perfectly ordered, and any mixing of its elements on one kind of site, as in a solid solution, would usually lower the conductivity, and greatly if their masses differ widely.", "Wavevectors q are in the reciprocal axes of the conventional cell.", "The remaining notes are on the crystal's structure and ground state.", "r²SCAN puts Cu's and Ag's filled d levels too high, so such a compound's gap is typically 0.6 to 1.1 eV too narrow, and can close."], "caution": "Some of these results are doubtful; see the notes after them.", "structure": {"origin_choice": 2, "cell": {"a": 3.625, "c": 8.269}, "sites": [["Cu", "2a", 0.75, 0.25, 0], ["Sc", "2c", 0.25, 0.25, 0.3764], ["O", "2b", 0.75, 0.25, 0.5], ["S", "2c", 0.25, 0.25, 0.8123]], "relaxed_in": "r²SCAN", "starting_structure": "a calculated one from the Open Quantum Materials Database"}, "values": {"conductivity_W_per_m_K": null}, "ground_state": {"method": "r²SCAN", "program": "dft", "energy_above_hull_meV_per_atom": 82, "magnetic_order": "none"}, "notes_on_the_results": {"notes": ["The conductivity isn't settled, since at 300 K the calculated widths of its phonons are on average 13.9% of their frequencies, and we trust this perturbation theory only up to 8%. The fitted force constants give no imaginary phonon.", "The solution itself came to 2.68 W/(m K), as a mean over directions. That and the figures below may be far off, and count as no values. In our tests, crystals that were too anharmonic mostly came out at 0.4 to 0.9 times their measured conductivities, but CuI at 4 times. The force constants were fitted to the forces in 90 randomly displaced supercells, with Born charges found by perturbation theory with r²SCAN.", "By direction, the solution came to 3.58 W/(m K) in the plane of a and b, and 0.89 along c.", "The heat capacity is 2.61 MJ/(m³ K). In displacements as large as classical thermal motion's, the cubic forces are 18% of the harmonic ones. The strongest bonds set that figure, which says little of a loosely held atom. Over all the modes, most of which carry little heat, the phonons' widths are on average 13.9% of their frequencies. Four-phonon collisions make 16% of the scattering of those that carry the heat.", "Half of the heat is carried by phonons below 330 cm⁻¹, and nine tenths below 510, in a spectrum that reaches 667. Half is carried by free paths of over 2.7 nm, in modes that hold 6.0% of the heat capacity. Half is carried by phonons that are faster than 3.5 km/s, and half by those that live longer than 0.63 ps. These medians follow whichever modes still carry the heat, so more scattering can raise them. Those figures are of the mean over directions. In the worst one, half of the heat is carried by modes that hold 0.08% of the heat capacity, and the carriers' velocities have a median component that way of 3.1 km/s, and their lifetimes a median of 6.2 ps. In the best, those are 4.9%, 3.0 km/s and 0.62 ps.", "By frequency, in steps of 100 cm⁻¹ from zero, the shares of the heat are 26, 13, 7, 15, 27 and 10%, with 3% above 600. By branch, counted from the lowest at each wavevector, the first 6 carry 4, 8, 4, 5, 7 and 3%, and the other 18 together 69%.", "These are the 8 modes with the largest shares of the heat on this mesh of 1,183 wavevectors, each with its number of equivalent wavevectors, its frequency, speed and lifetime, and their joint share: branch 5 at q = (0, 0, 1/7), ×2, 32 cm⁻¹, 5.4 km/s, 16 ps, 1.9%; branch 2 at q = (1/13, 0, 1/7), ×8, 28 cm⁻¹, 3.2 km/s, 7.8 ps, 1.5%; branch 2 at q = (1/13, 1/13, 1/7), ×8, 30 cm⁻¹, 3.5 km/s, 6.5 ps, 1.3%; branch 2 at q = (2/13, 1/13, 1/7), ×16, 39 cm⁻¹, 3.0 km/s, 3.9 ps, 1.0%; branch 1 at q = (1/13, 0, 0), ×4, 10 cm⁻¹, 1.9 km/s, 19 ps, 0.8%; branch 5 at q = (3/13, 1/13, 3/7), ×16, 100 cm⁻¹, 4.5 km/s, 1.2 ps, 0.6%; branch 4 at q = (1/13, 0, 3/7), ×8, 53 cm⁻¹, 5.2 km/s, 1.7 ps, 0.6%; branch 2 at q = (2/13, 0, 1/7), ×8, 37 cm⁻¹, 3.2 km/s, 4.1 ps, 0.6%. The modes nearest Γ also stand for the longer waves that the mesh misses, so their shares, and those of the lowest frequencies, depend on the mesh. The four-phonon rates are sampled at random, so the lifetime and share of a mode that is scattered mostly that way can be far off.", "It would be 21% higher without four-phonon scattering, the same with one isotope of each element, and 4% lower by relaxation times, which treat every collision as resisting the flow. Tunnelling between modes gives 14% of it, or 0.37 W/(m K), which is left out of the shares of the heat above. Our own correction for the longest sound waves, which phono3py's mesh samples poorly, gives 2% of the conductivity. In grains of 100 nm, whose walls scatter every phonon, it is 2.57 W/(m K), or 96% as much. That includes 0.38 W/(m K) of tunnelling, which was calculated again with the walls' scattering added to the modes' widths. Of the heat in those grains, tunnelling aside, half is carried below 339 cm⁻¹ and nine tenths below 511, and the lowest three branches carry 15%. With tunnelling, the conductivity within such a grain is 3.47 W/(m K) along a, 3.47 along b and 0.75 along c. Tunnelling isn't calculated again for the mean values without four-phonon scattering and with one isotope of each element, but is held at 0.37 W/(m K).", "By the fitted force constants, the lowest optical mode at Γ is 33 cm⁻¹, moving the atoms mostly perpendicular to c, with 47% of its kinetic energy on Sc, 35% on Cu and 12% on O; and the lowest mode of the waves that double the cell, at Z, is 22 cm⁻¹, moving the atoms mostly perpendicular to c, with 76% of its kinetic energy on Cu and 24% on S. Under 40 cm⁻¹ the fit can be off by tens of cm⁻¹, and can hide a weak instability. A mode can be low because its atoms are heavy, so these shares needn't show which atom is held most loosely.", "At 300 K its phonons are strongly damped. Heat then also shifts their frequencies, which is left out, and can change the value by a third or more.", "A separate calculation of its harmonic spectrum, by frozen waves, found no imaginary mode at its own wavevectors."]}, "run_times": {"this_property": ["Drawing of randomly displaced supercells: 1 s on 4 vCPUs (AMD EPYC).", "r²SCAN single point, 82 runs: from 13 s (24 atoms, 20 k-points) to 71 s (32 atoms, 16 k-points) on 4 vCPUs, summing to 47 min.", "r²SCAN single point, 12 runs: from 10 s (24 atoms, 45 k-points) to 27 s (40 atoms, 42 k-points) on 16 vCPUs, summing to 3.5 min.", "r²SCAN DFPT permittivity and Born charges with their ground state (8 atoms, 128 k-points, 432-point k-mesh for the density and further k-points of its own for the field's response): 78 s on 4 vCPUs (Intel Xeon).", "phono3py and FourPhonon, phonon Boltzmann transport with three-phonon scattering and randomly sampled four-phonon processes, after a fit of force constants to given forces (8 atoms, 1,183 three-phonon q-points): 2.7 min on 16 vCPUs (AMD EPYC).", "Together these used 4.9 vCPU-hours."]}}